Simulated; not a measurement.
{"subject": "Zn₂SnO₄ with Ge on 12.5% of the Sn sites (1.5×10²¹ cm⁻³)", "series": ["Dopants on 12.5% of the Sn sites of Zn₂SnO₄ (1.5×10²¹ cm⁻³)", "Ge on Sn in Zn₂SnO₄"], "host": {"name": "Zn₂SnO₄", "space_group": "P4_122", "conventional_vectors_ang": {"a": [6.133, 0.0, 0.0], "b": [0.0, 6.133, 0.0], "c": [0.0, 0.0, 8.615]}, "about": "Its lattice was relaxed beforehand in our DFT code, with r²SCAN. It's an inverse spinel with its octahedral Zn and Sn ordered.", "conduction_edge_at": "Γ", "valence_edge_at": "0.56 of the way from Γ to Z"}, "cell": {"about": "One neutral dopant in a periodic cell with the undoped lattice, so the dopants form an ordered array, all of them substitutional, with no pairs, clusters or compensating defects. It doesn't show whether so much can be dissolved, or how much of it would be active in a real sample. In particular, one neutral dopant can't form a negative DX centre by taking another's electron.", "formula": "Zn16Sn7O32Ge", "nearest_dopants_apart_ang": 8.7, "vectors_ang": [[6.133, 6.133, 0.0], [-6.133, 6.133, 0.0], [0.0, 6.133, 8.615]]}, "structure": {"method": "r²SCAN in VASP 6.6.1 (our patched build), on a k-mesh of 3×3×3, through Γ, with our own optimiser. PBEsol first relaxed 6 starts with no symmetry in a cell of 56 atoms: the dopant on its site, with its neighbours moved out or in, with a bond broken in either of two ways, and shaken. r²SCAN then relaxed the lowest few there, each with the symmetry that it nearly had, and the best once more with no symmetry and a bond stretched. A form with less symmetry is taken only if it's lower by about 0.03 eV. In r²SCAN, a dopant whose valence differs from the replaced atom's began with a moment, and unless one is given lost it, or was lower without it. A hybrid's own relaxation, which wasn't run, might trap a carrier that this leaves free.", "site": "Sn site, beside 6 O", "point_group": "2", "keeps_the_site's_symmetry": true, "dopant's_move_ang": 0.02, "bonds_ang": ["O 1.884", "O 1.884", "O 1.943", "O 1.943", "O 1.988", "O 1.988"], "the_replaced_atom's_bonds_ang": ["O 2.035", "O 2.035", "O 2.080", "O 2.080", "O 2.112", "O 2.112"], "atoms_near_the_dopant_ang": ["Ge 0.000 0.000 0.000", "O 1.375 -1.288 0.018", "O -1.375 -1.288 -0.018", "O 0.099 0.122 1.936", "O -0.100 0.122 -1.936", "O 1.396 1.414 0.047", "O -1.396 1.414 -0.047", "Zn -3.027 -0.073 0.021", "Zn 3.027 -0.073 -0.021", "Zn 1.631 -1.446 2.110", "Zn -1.631 -1.446 -2.110", "Sn 1.606 1.604 2.108", "Sn -1.606 1.604 -2.108", "Zn 1.487 -2.963 -1.059", "Zn -1.488 -2.963 1.059", "Zn -1.495 0.095 3.193", "Zn 1.495 0.095 -3.193", "Zn -1.506 3.108 1.068", "Zn 1.506 3.108 -1.068", "O 2.984 0.106 2.081", "O -2.984 0.106 -2.081", "O -0.137 -3.029 -2.244", "O 0.137 -3.029 2.244", "O 3.134 0.111 -2.102", "O -3.134 0.111 2.102", "O 0.138 3.112 2.229", "O -0.138 3.112 -2.229"]}, "lattice_strain": {"method": "r²SCAN in VASP 6.6.1 (our patched build): the doped cell's stress, less the undoped cell's and corrected for the plane waves' cutoff and the forces left on its atoms, over the host's stiffness. This is the strain that would free the cell, to first order, averaged over the dopant's orientations. It includes the free carriers' own effect. The bands below are at the undoped lattice, and the gap's further change is the undoped host's under this strain, in r²SCAN.", "known_error": "Against measured lattices, for 17 dopants in Si, Ge, diamond, GaAs, GaSb and two oxides, the median error in the strain over the dopants' density was 0.25 Å³, or 9%, with every sign right, which passed our check. In those oxides, Nb's in SrTiO₃ was 1% too large, and Sn's in In₂O₃ 37% too small. It has no layered host.", "mean_linear_strain_percent": -0.43, "by_axis_percent": {"across c": -0.415, "along c": -0.46}, "linear_strain_over_the_dopants'_density_ang3": -2.79, "gap's_further_change_eV": 0.054}, "bands": {"method": "Each method is a self-consistent run in VASP 6.6.1 (our patched build) on the structure above, with a Gaussian smearing of 0.08 eV and no spin–orbit coupling. Our own script unfolds its orbitals by projecting them on the host's Bloch states. A doped cell's band edge is where most of the weight of the host's edge state has gone, so the dopant's own states may lie in the gap beyond it. Where the dopant splits degenerate states, an edge or valley is the mean of those that fold onto one k-point of the cell. Changes are from the same cell with no dopant, and an edge's own shift is against the mean potential at the cores of the host's atoms beyond the dopant's neighbours. A share on an atom is that of the weight within all the atoms' spheres. Carriers count as free where over half of their orbital (or 35%, if that gives a whole number of them) lies on the host's few states nearest the edge, or nearly all on its nearest dozen, and the edge itself holds some. Two filled orbitals that share one such state evenly count as one. The plane waves reach 430 eV, with the PAW files Ge_d_GW, O_GW, Sn_d and Zn_GW. The array folds host states near the conduction edge onto each other, and the dopant's self-consistent potential mixes them. The scattering potential is the root-mean-square matrix element between those that first become nearly level, about 1.69 eV from the edge and 0.81 Å⁻¹ apart, times the cell's volume. Where a second band is nearly level at the same wavevector, the mean includes the element with it too, which may be zero by symmetry. In the Born approximation the rate of scattering between them goes as its square. It isn't a mobility, and says nothing of scattering between other states. It's left out where the dopant mixes them strongly with further levels.", "known_error": "It missed our check on the differences between one host's dopants. In our tests on F in ZnO and Al in Si, a cutoff of 620 eV with finer grids moved the meta-GGAs' change of gap, Fermi level and mass by at most 1%. For Al in 54 atoms of Si, a finer k-mesh moved HSE06's by 3%, 1% and under 1%. The array's shape matters. For 147 dopants in two shapes of cell, scaled to one concentration, r²SCAN's change of gap differed by a median of 0.012 eV (28% of it), and for one in ten by over 0.04 eV, or more than its own size.", "HSE06, a screened hybrid": {"k_mesh": "2×2×2, shifted off Γ", "spin": "It was run without spin.", "outcome": "It gives no free carriers.", "undoped_gap_eV": 3.226, "gap_change_eV": -0.026, "conduction_edge": {"shift_eV": -0.01, "weight_kept_percent": 100, "on_the_dopant_percent": 2.9}, "valence_edge": {"shift_eV": 0.015, "weight_kept_percent": 98, "on_the_dopant_percent": 0.0}, "gap_between_the_cell's_filled_and_empty_bands_at_the_k_points_run_eV": 3.163, "conduction_band_at_the_level_that_one_electron_for_each_dopant_would_reach": {"slope_over_the_undoped_band's": 1.0, "with_only_the_seven_nearest_put_down_to_the_array": 1.0, "with_the_array's_own_slowing": 1.0, "weight_kept_percent": 99, "on_the_dopant_percent": 2.0, "mostly_in_its_shell": "s", "on_the_replaced_atom_when_undoped_percent": 3.0}, "scattering_potential_for_electrons_eV_ang3": 17.0}, "r²SCAN, a meta-GGA": {"k_mesh": "4×4×4, shifted off Γ", "spin": "It was run without spin.", "outcome": "It gives no free carriers.", "undoped_gap_eV": 2.006, "gap_change_eV": -0.026, "conduction_edge": {"shift_eV": -0.018, "weight_kept_percent": 100, "on_the_dopant_percent": 3.0}, "valence_edge": {"shift_eV": 0.008, "weight_kept_percent": 98, "on_the_dopant_percent": 0.1}, "gap_between_the_cell's_filled_and_empty_bands_at_the_k_points_run_eV": 1.952, "conduction_band_at_the_level_that_one_electron_for_each_dopant_would_reach": {"slope_over_the_undoped_band's": 1.0, "with_only_the_seven_nearest_put_down_to_the_array": 1.0, "with_the_array's_own_slowing": 1.0, "weight_kept_percent": 99, "on_the_dopant_percent": 2.0, "mostly_in_its_shell": "s", "on_the_replaced_atom_when_undoped_percent": 2.7}, "scattering_potential_for_electrons_eV_ang3": 12.0}, "TASK, a meta-GGA made for band gaps": {"k_mesh": "4×4×4, shifted off Γ", "spin": "It was run without spin.", "outcome": "It gives no free carriers.", "undoped_gap_eV": 2.892, "gap_change_eV": -0.016, "conduction_edge": {"shift_eV": -0.007, "weight_kept_percent": 100, "on_the_dopant_percent": 3.1}, "valence_edge": {"shift_eV": 0.008, "weight_kept_percent": 98, "on_the_dopant_percent": 0.1}, "gap_between_the_cell's_filled_and_empty_bands_at_the_k_points_run_eV": 2.85, "conduction_band_at_the_level_that_one_electron_for_each_dopant_would_reach": {"slope_over_the_undoped_band's": 1.01, "with_only_the_seven_nearest_put_down_to_the_array": 1.01, "with_the_array's_own_slowing": 1.0, "weight_kept_percent": 99, "on_the_dopant_percent": 2.1, "mostly_in_its_shell": "s", "on_the_replaced_atom_when_undoped_percent": 3.1}, "scattering_potential_for_electrons_eV_ang3": 19.0}, "LAK, a meta-GGA made for gaps and bonding": {"k_mesh": "4×4×4, shifted off Γ", "spin": "It was run without spin.", "outcome": "It gives no free carriers.", "undoped_gap_eV": 2.263, "gap_change_eV": -0.033, "conduction_edge": {"shift_eV": -0.024, "weight_kept_percent": 100, "on_the_dopant_percent": 3.0}, "valence_edge": {"shift_eV": 0.009, "weight_kept_percent": 98, "on_the_dopant_percent": 0.1}, "gap_between_the_cell's_filled_and_empty_bands_at_the_k_points_run_eV": 2.205, "conduction_band_at_the_level_that_one_electron_for_each_dopant_would_reach": {"slope_over_the_undoped_band's": 1.01, "with_only_the_seven_nearest_put_down_to_the_array": 1.0, "with_the_array's_own_slowing": 1.0, "weight_kept_percent": 99, "on_the_dopant_percent": 2.1, "mostly_in_its_shell": "s", "on_the_replaced_atom_when_undoped_percent": 2.8}, "scattering_potential_for_electrons_eV_ang3": 11.0}, "agreement": "The methods agree on the number of free carriers. At the undoped lattice the gap narrows in HSE06, r²SCAN, TASK and LAK."}, "run_times": ["PBEsol relaxation of a doped cell in VASP, 6 runs (56 atoms): 183 to 776 s each on 8 vCPUs (Intel Xeon).", "r²SCAN relaxation of a doped cell in VASP, 2 runs (56 atoms): 920 to 1,954 s each on 32 vCPUs (AMD EPYC).", "r²SCAN stress of the doped cell in VASP (56 atoms): 920 s on 32 vCPUs (AMD EPYC).", "r²SCAN stress of the undoped cell in VASP (56 atoms): 788 s on 32 vCPUs (AMD EPYC).", "r²SCAN bands of the doped cell in VASP (56 atoms): 1,182 s on 32 vCPUs (Intel Xeon).", "r²SCAN bands of the undoped cell in VASP (56 atoms): 653 s on 32 vCPUs (AMD EPYC).", "TASK bands of the doped cell in VASP (56 atoms): 1,457 s on 32 vCPUs (AMD EPYC).", "TASK bands of the undoped cell in VASP (56 atoms): 487 s on 32 vCPUs (AMD EPYC).", "LAK bands of the doped cell in VASP (56 atoms): 760 s on 32 vCPUs (AMD EPYC).", "LAK bands of the undoped cell in VASP (56 atoms): 460 s on 32 vCPUs (AMD EPYC).", "HSE06 bands of the doped cell in VASP (56 atoms): 3,862 s on 32 vCPUs (Intel Xeon).", "HSE06 bands of the undoped cell in VASP (56 atoms): 4,533 s on 32 vCPUs (AMD EPYC)."]}